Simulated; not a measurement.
{"formula": "Ba6RhPtAu", "space_group": "P-31c", "property": "electric field gradients and quadrupole couplings", "method": {"name": "r²SCAN", "program": "dft", "known_error": "These runs use's own PAW data, which differ from the ground state's."}, "notes": ["The gradients are for atoms at rest. Vzz is the tensor's principal value of largest size. A coupling is the size of eQVzz/h, for the isotope's tabulated quadrupole moment Q (Stone, IAEA, INDC(NDS)-0833, 2021).", "Spin–orbit coupling is left out, which can move the gradients at and beside Pt and Au. In our tests it moved some heavy elements' by next to nothing, and Bi's in Bi₂Se₃ by over half.", "We haven't compared a gradient at Pt with measurement, so the known error doesn't cover it."], "caution": "Some of these results are doubtful; see the notes after them.", "structure": {"cell": {"a": 7.824, "c": 15.088}, "sites": [["Ba", "12i", 0.007, 0.347, 0.1347], ["Rh", "2c", "1/3", "2/3", 0.25], ["Pt", "2d", "2/3", "1/3", 0.25], ["Au", "2b", 0, 0, 0]], "relaxed_in": "r²SCAN", "starting_structure": "a calculated one from the Alexandria database"}, "values": {"sites": {"Ba": {"Vzz_1e21_V_per_m2": -6.32, "asymmetry": 0.82, "isotope": "137Ba", "quadrupole_coupling_size_MHz": 36.1, "highest_NQR_line_MHz": 19.9}, "Rh": {"Vzz_1e21_V_per_m2": -0.54, "asymmetry": 0.0}, "Pt": {"Vzz_1e21_V_per_m2": -4.1, "asymmetry": 0.0}, "Au": {"Vzz_1e21_V_per_m2": -2.12, "asymmetry": 0.0, "Vzz_axis": "along c", "isotope": "197Au", "quadrupole_coupling_size_MHz": 28.1, "highest_NQR_line_MHz": 14.0}}}, "ground_state": {"method": "r²SCAN", "program": "dft", "energy_above_hull_meV_per_atom": 10, "magnetic_order": "none"}, "notes_on_the_results": {"notes": ["By Löwdin's projections in the DFT code, Au's d orbitals hold 9.74 electrons, and dxy + dx²−y² − (dxz + dyz)/2 − dz² is +0.01, with z along the axis of Vzz. These counts move charge from anions to cations, so they compare only between sites with like neighbours, and to about 0.03 electron. A positive imbalance makes Vzz more positive, but uneven p orbitals, which aren't counted, often outweigh it.", "The gradient at Pt is what is left of large parts that cancel.", "The gradient at Au is less sure than the known error says. Those of linear gold(I) were 11 to 38% too small, and those of square-planar gold(III) up to 1.9 mm/s off, most of all where the measured one is near zero.", "At Ba, Rh and Pt, a coarser mesh of k-points may change the gradient by up to a quarter, or by 0.04 × 10²¹ V/m² where it is small.", "Where the asymmetry is near 1, Vzz's sign and axis say little."]}, "run_times": {"this_property": ["r²SCAN single point with electric field gradients (18 atoms, 320 k-points): 2.0 min on 4 vCPUs (Intel Xeon).", "r²SCAN single point with electric field gradients on a coarser k-mesh as a check (18 atoms, 150 k-points): 2.4 min on 4 vCPUs (Intel Xeon).", "r²SCAN single point (18 atoms, 150 k-points): 33 s on 16 vCPUs (AMD EPYC).", "Together these used 26 vCPU-minutes."]}}